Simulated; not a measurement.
{"formula": "BiCr4Se8", "space_group": "R-3m", "property": "band gap", "method": {"name": "HSE06, without phonons or spin–orbit coupling", "program": "dft", "known_error": "In our tests HSE06 left no gap in two magnets that are measured to have one of about 1 eV or more."}, "notes": ["The calculation keeps the crystal's symmetry, so it could miss a gap that needs orbitals or charges to order, or atoms to pair.", "The remaining notes are on the crystal's structure and ground state.", "Without a U, r²SCAN can turn an insulating sulfide or selenide with moments into a metal, as r²SCAN did GaV₄S₈ in our tests, though most such metals had no gap in HSE06 either.", "r²SCAN can give a metal moments that are too large, or that the real one lacks, and can choose the wrong order."], "structure": {"cell": {"a": 7.277, "c": 20.415}, "sites": [["Bi", "3a", 0, 0, 0], ["Cr", "3b", 0, 0, 0.5], ["Cr", "9d", 0.5, 0, 0.5], ["Se", "6c", 0, 0, 0.2369], ["Se", "18h", 0.1669, 0.8331, 0.0971]], "relaxed_in": "r²SCAN", "starting_structure": "a calculated one from the Alexandria database"}, "values": {"band_gap_eV": 0.0}, "ground_state": {"method": "r²SCAN", "program": "dft", "energy_above_hull_meV_per_atom": 62, "band_gap_eV": 0.0, "band_gap_with_spin_orbit_eV": 0.0, "magnetic_order": "ferromagnetic"}, "notes_on_the_results": {"notes": ["It isn't counted as a half-metal in HSE06: the minority spin has a gap of 1.46 eV, but the Fermi level lies at or beyond its lower edge."]}, "run_times": {"this_property": ["HSE06 single point with band energies (13 atoms, 4×4×4 k-mesh, bands at 4 k-points, spin-polarised): 77 s on 16 vCPUs (AMD EPYC).", "HSE06 single point with band energies (13 atoms, 4×4×4 k-mesh, bands at 4 k-points, spin-polarised): 1.9 min on 32 vCPUs (Intel Xeon).", "PBEsol+U single point, 6 runs (13 atoms, 2×2×2 k-mesh, spin-polarised): 8 to 19 s each on 4 vCPUs (Intel Xeon), summing to 84 s.", "PBEsol+U search for the lowest filling of the orbitals (13 atoms, 2×2×2 k-mesh, spin-polarised, light settings): 3.0 min on 4 vCPUs (Intel Xeon).", "Together these used 1.7 vCPU-hours."]}}